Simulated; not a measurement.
{"formula": "C12H18O2S", "space_group": "C2", "property": "effective masses", "method": {"name": "r²SCAN+rVV10 without spin–orbit coupling or phonons, as the bare bands' conductivity masses, averaged over each edge's carriers at 300 K", "program": "The DFT code and BoltzTraP2 26.3.1"}, "notes": ["A carrier's mass is the harmonic mean over directions.", "The distance to the next band is the least at one k-point, among the states within 0.1 eV of the edge.", "A density-of-states mass gives the effective density of states at 300 K, and can lie under the conductivity mass where a band isn't parabolic.", "Values are capped at 50 mₑ. A heavier mass is only rough, and the interpolation's noise can make it far too light.", "Coordinates of k are in the reciprocal axes of the conventional cell.", "The remaining notes are on the crystal's structure and ground state.", "In a crystal of molecules, the gap in r²SCAN+rVV10 was typically 35 to 45% narrower than by G₀W₀ in our tests."], "caution": "Some of these results are doubtful; see the notes after them.", "structure": {"cell": {"a": 22.998, "b": 5.913, "c": 9.489, "beta": 114.83}, "sites": [["C", "4c", 0.0082, 0, 0.2771], ["C", "4c", 0.0265, 0.5947, 0.2376], ["C", "4c", 0.0583, 0.8131, 0.3193], ["C", "4c", 0.1068, 0.3847, 0.628], ["C", "4c", 0.1139, 0.8788, 0.2777], ["C", "4c", 0.1377, 0.4745, 0.7905], ["C", "4c", 0.1377, 0.3453, 0.914], ["C", "4c", 0.1663, 0.6881, 0.822], ["C", "4c", 0.1649, 0.4251, 0.0653], ["C", "4c", 0.169, 0.7112, 0.3504], ["C", "4c", 0.1934, 0.7714, 0.973], ["C", "4c", 0.1921, 0.6403, 0.0934], ["H", "4c", -0.01, 0.541, 0.2754], ["H", "4c", 0.0088, 0.0457, 0.8457], ["H", "4c", 0.002, 0.6231, 0.1123], ["H", "4c", 0.033, 0.9412, 0.7039], ["H", "4c", 0.027, 0.1522, 0.3454], ["H", "4c", 0.0574, 0.4457, 0.5687], ["H", "4c", 0.0599, 0.4546, 0.2575], ["H", "4c", 0.0785, 0.7878, 0.4457], ["H", "4c", 0.1054, 0.2004, 0.6267], ["H", "4c", 0.0958, 0.8741, 0.1504], ["H", "4c", 0.1162, 0.1784, 0.8906], ["H", "4c", 0.1321, 0.4394, 0.5593], ["H", "4c", 0.1539, 0.5348, 0.3281], ["H", "4c", 0.1647, 0.1025, 0.4335], ["H", "4c", 0.169, 0.7894, 0.7295], ["H", "4c", 0.1654, 0.3195, 0.1595], ["H", "4c", 0.1934, 0.7394, 0.4758], ["H", "4c", 0.2165, 0.9358, -0.0023], ["O", "4c", 0.1358, 0.1034, 0.3222], ["O", "4c", 0.2194, 0.0648, 0.6241], ["S", "4c", 0.2324, 0.7456, 0.2865]], "relaxed_in": "r²SCAN+rVV10", "starting_structure": "a measured one from the Crystallography Open Database"}, "values": {"electron_mass_mₑ": 3.9, "electron_masses_by_direction_mₑ": {"along b": 2.5, "at 32° from the normal to the bc plane": 3.3, "at 15° from [10−1]": 13}, "electron_density_of_states_mass_mₑ": 3.5, "effective_density_of_conduction_states_at_300_K_per_cm3": 1.6e+20, "conduction_bottom_at": "Γ", "distance_to_the_next_conduction_band_eV": 0.31, "hole_mass_mₑ": 33, "hole_masses_by_direction_mₑ": {"along b": 25, "at 7° from [10−1]": 28, "at 25° from the normal to the ab plane": "over 50"}, "hole_density_of_states_mass_mₑ": 12, "effective_density_of_valence_states_at_300_K_per_cm3": 1.1e+21, "valence_top_at": "zone-boundary point k = (0, 0, 0.5)", "distance_to_the_next_valence_band_eV": 0.0}, "ground_state": {"method": "r²SCAN+rVV10", "program": "dft", "energy_above_hull_meV_per_atom": 137, "magnetic_order": "none"}, "notes_on_the_results": {"notes": ["Holes, whose edge lies at the zone-boundary point k = (0, 0, 0.5): 24.8 mₑ along b, 28.1 at 7° from [10−1] and 69 at 25° from the normal to the ab plane, with a harmonic mean of 33.2. Their density-of-states mass, with all bands and valleys, is 12.4 mₑ. At the edge's own wavevector, the next band lies 0.17 eV lower. Among the states within 0.1 eV of the edge, that vertical distance falls to zero.", "HSE06 puts the valence top at Γ, so the holes' masses may differ from these.", "The remaining notes are on the crystal's structure and ground state.", "Its volume ends 6% smaller than in the measured structure from which it began. The calculation leaves out thermal and zero-point expansion."], "on_the_method": {"known_error": "We have no test on crystals of molecules or on bands as narrow as its electrons' and holes', whose masses depend strongly on the functional, and whose real carriers often hop as small polarons."}}, "run_times": {"this_property": ["r²SCAN+rVV10 single point with band energies, 4 runs (66 atoms, 16 k-points): from 31 s (bands at 30 k-points) to 2.7 min (bands at 320 k-points) on 16 vCPUs (Intel Xeon), summing to 6.6 min.", "BoltzTraP2, band interpolation and Boltzmann transport (66 atoms, 4 bands, 183 irreducible k-points): 2 s on 4 vCPUs (AMD EPYC).", "Together these used 1.8 vCPU-hours."]}}